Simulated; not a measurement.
{"formula": "Sc2WRu5B2", "space_group": "P4/mbm", "property": "Mössbauer parameters", "of": {"nucleus": "99Ru"}, "method": {"name": "r²SCAN", "program": "dft", "known_error": "In our tests its isomer shifts missed 11 measured ones by 0.06 mm/s on average, of a range of 1.9."}, "notes": ["The parameters are for atoms at rest. Velocities are for the γ ray of 89.4 keV. The coupling is eQVzz, for the excited level's tabulated quadrupole moment Q of +231 mb (Stone, IAEA, INDC(NDS)-0833, 2021). A site's number counts its element's sites in the structure's order.", "The isomer shift is against Ru metal, from the density at the nucleus by a straight line that is fitted to the measured shifts of 11 sites. Four of those are complex ions, which we calculated in salts of our own choice. We haven't compared this nucleus's calculated couplings with measured ones.", "Spin–orbit coupling is left out, which can move the gradients at and beside W. In our tests it moved some heavy elements' by next to nothing, and Bi's in Bi₂Se₃ by over half."], "values": {"sites": {"Ru1": {"isomer_shift_mm_per_s": -0.12, "quadrupole_coupling_mm_per_s": -0.58, "Vzz_1e21_V_per_m2": -7.55, "asymmetry": 0.45, "Vzz_axis": "at right angles to c"}, "Ru2": {"isomer_shift_mm_per_s": -0.12, "quadrupole_coupling_mm_per_s": -0.28, "Vzz_1e21_V_per_m2": -3.57, "asymmetry": 0.53, "Vzz_axis": "at right angles to c"}}, "mean_isomer_shift_mm_per_s": -0.12}, "structure": {"cell": {"a": 9.394, "c": 3.03}, "sites": [["Sc", "4g", 0.1744, 0.6744, 0], ["W", "2a", 0, 0, 0], ["Ru", "2c", 0, 0.5, 0.5], ["Ru", "8j", 0.0712, 0.2151, 0.5], ["B", "4g", 0.3794, 0.8794, 0]], "relaxed_in": "r²SCAN", "starting_structure": "a calculated one from the Alexandria database"}, "ground_state": {"method": "r²SCAN", "program": "dft", "energy_above_hull_meV_per_atom": 0, "magnetic_order": "none"}, "notes_on_the_results": {"notes": ["By Löwdin's projections, Ru1's d orbitals hold 7.32 electrons, and dxy + dx²−y² − (dxz + dyz)/2 − dz² is +0.24, with z along the axis of Vzz; Ru2's d orbitals hold 7.33 electrons, and dxy + dx²−y² − (dxz + dyz)/2 − dz² is +0.20, with z along the axis of Vzz. These counts move charge from anions to cations, so they compare only between sites with like neighbours, and to about 0.03 electron. A positive imbalance makes Vzz more positive, but uneven p orbitals, which aren't counted, often outweigh it."]}, "run_times": {"this_property": ["r²SCAN single point with electric field gradients, 2 runs (20 atoms): 14 s (700 k-points) and 21 s (324 k-points) on 16 vCPUs (AMD EPYC).", "r²SCAN single point (20 atoms, 324 k-points): 25 s on 16 vCPUs (Intel Xeon).", "Together these used 16 vCPU-minutes."]}}